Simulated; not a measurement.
{"formula": "BaMgAu2", "space_group": "Pnma", "property": "electric field gradients and quadrupole couplings", "method": {"name": "r²SCAN", "program": "dft", "known_error": "These runs use's own PAW data, which differ from the ground state's."}, "notes": ["The gradients are for atoms at rest. Vzz is the tensor's principal value of largest size. A coupling is the size of eQVzz/h, for the isotope's tabulated quadrupole moment Q (Stone, IAEA, INDC(NDS)-0833, 2021). A site's number counts its element's sites in the structure's order.", "Spin–orbit coupling is left out, which can move the gradients at and beside Au. In our tests it moved some heavy elements' by next to nothing, and Bi's in Bi₂Se₃ by over half."], "caution": "Some of these results are doubtful; see the notes after them.", "values": {"sites": {"Ba": {"Vzz_1e21_V_per_m2": 1.85, "asymmetry": 0.98, "isotope": "137Ba", "quadrupole_coupling_size_MHz": 10.6, "highest_NQR_line_MHz": 6.09}, "Mg": {"Vzz_1e21_V_per_m2": 0.66, "asymmetry": 0.63, "isotope": "25Mg", "quadrupole_coupling_size_MHz": 3.2, "highest_NQR_line_MHz": 0.899}, "Au1": {"Vzz_1e21_V_per_m2": 25.0, "asymmetry": 0.68, "Vzz_axis": "at 84° to its shortest bond (to Mg)", "isotope": "197Au", "quadrupole_coupling_size_MHz": 330, "highest_NQR_line_MHz": 177}, "Au2": {"Vzz_1e21_V_per_m2": 22.7, "asymmetry": 0.25, "Vzz_axis": "at 75° to its shortest bond (to Mg)", "isotope": "197Au", "quadrupole_coupling_size_MHz": 300, "highest_NQR_line_MHz": 152}}}, "structure": {"cell": {"a": 8.15, "b": 4.612, "c": 11.316}, "sites": [["Ba", "4c", 0.1479, 0.25, 0.1362], ["Mg", "4c", 0.4764, 0.25, 0.8973], ["Au", "4c", 0.1531, 0.25, 0.8108], ["Au", "4c", 0.2112, 0.25, 0.4315]], "relaxed_in": "r²SCAN", "starting_structure": "a guess, made by putting other elements into another crystal's structure, and relaxing or resizing it with learned potentials"}, "ground_state": {"method": "r²SCAN", "program": "dft", "energy_above_hull_meV_per_atom": 0, "magnetic_order": "none"}, "notes_on_the_results": {"notes": ["By Löwdin's projections in the DFT code, Au1's d orbitals hold 9.77 electrons, and dxy + dx²−y² − (dxz + dyz)/2 − dz² is 0.00, with z along the axis of Vzz; Au2's d orbitals hold 9.78 electrons, and dxy + dx²−y² − (dxz + dyz)/2 − dz² is 0.00, with z along the axis of Vzz. These counts move charge from anions to cations, so they compare only between sites with like neighbours, and to about 0.03 electron. A positive imbalance makes Vzz more positive, but uneven p orbitals, which aren't counted, often outweigh it.", "The gradient at Au1 and Au2 is less sure than the known error says. Those of linear gold(I) were 11 to 38% too small, and those of square-planar gold(III) up to 1.9 mm/s off, most of all where the measured one is near zero.", "At Ba and Mg, a coarser mesh of k-points may change the gradient by up to a quarter, or by 0.04 × 10²¹ V/m² where it is small.", "Where the asymmetry is near 1, Vzz's sign and axis say little.", "The remaining notes are on the crystal's structure and ground state.", "Learned potentials relaxed some other structures of this formula and put them higher, and DFT didn't calculate them, so one may still be lower."]}, "run_times": {"this_property": ["r²SCAN single point with electric field gradients (16 atoms, 420 k-points): 3.1 min on 4 vCPUs (Intel Xeon).", "r²SCAN single point with electric field gradients on a coarser k-mesh as a check (16 atoms, 216 k-points): 78 s on 4 vCPUs (Intel Xeon).", "r²SCAN single point (16 atoms, 216 k-points): 29 s on 16 vCPUs (AMD EPYC).", "Together these used 25 vCPU-minutes."]}}